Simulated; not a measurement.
{"formula": "BaTiO3", "space_group": "R3m", "property": "point defect", "of": {"defect": "Dy on Ba's site"}, "method": {"name": "HSE06 supercell at one k-point, with the atoms relaxed from where r²SCAN left them after a search in PBEsol, and corrected for its size, with r²SCAN's changes of energy in a larger supercell of 130 atoms, with the 4f electrons of Dy held in the core, as many as Dy³⁺ has", "program": "VASP 6.6.1, with our DFT code for the band gap and the permittivities, and pydefect 0.10.1 for the correction", "known_error": "This sort of defect wasn't checked systematically, but donors' levels deeper than 0.1 eV were 0.3 eV from measured ones on average, and anion vacancies' 0.5 eV; any level at which the 4f shell of Dy gains or loses an electron is missing, and so is any charge that needs one; those tests had no larger supercell and no relaxation in the hybrid."}, "notes": ["Charges from +1 to −1 were calculated, in a supercell of 60 atoms whose images lie 9.8 Å apart. There, at one mean-value k-point, away from Γ, VASP relaxed twelve defect structures with PBEsol, and then, with r²SCAN, the best at each charge that the defect held. A relaxation stops, often at its first step in the second functional, once it is predicted to gain under 4 meV more in the first or 8 meV in the second, and that gain is counted. One that runs out of steps may have up to 50 meV left. The size correction (after Kumagai and Oba) uses a static permittivity of 24 to 46 by axis.", "The 4f electrons of Dy are held in the core, so any band edge, level or trapping that they would bring is left out.", "In such a compound of Ti, HSE06's gap may be too wide as well as too narrow, and the levels' depths err with it.", "The remaining notes are on the crystal's structure and ground state.", "The gap in r²SCAN is typically 20 to 30% too narrow, by our tests."], "caution": "Some of these results are doubtful; see the notes after them.", "structure": {"cell": {"a": 5.68, "c": 6.994}, "sites": [["Ba", "3a", 0, 0, 0], ["Ti", "3a", 0, 0, 0.4865], ["O", "9b", 0.1635, 0.8365, 0.3496]], "relaxed_in": "r²SCAN", "starting_structure": "a measured one from the Crystallography Open Database"}, "values": {"host_band_gap_eV": 4.2, "stable_charges": [1, 0], "further_charges_may_be_stable": true, "transition_levels": [{"charges": "+1/0", "above_valence_band_eV": 3.65, "below_conduction_band_eV": 0.55}], "capture_of_a_carrier": {"charge_before": 0, "captures": "hole", "zero_phonon_line_eV": 3.65, "relaxation_energy_eV": 0.94, "mean_phonon_energy_meV": 77, "huang_rhys_factor": null, "classical_barrier_to_nonradiative_capture_eV": 1.94, "emission_peak_if_radiative_eV": 2.71, "emission_width_at_300_K_eV": 0.67}}, "ground_state": {"method": "r²SCAN", "program": "our DFT code", "energy_above_hull_meV_per_atom": 0, "magnetic_order": "none"}, "notes_on_the_results": {"notes": ["VASP then relaxed the perfect cell and two of the defect's structures in HSE06, on the same lattice. The perfect cell's atoms moved by up to 0.03 Å, which gained 0.13 eV, and the defect's structures were given the same moves beforehand. The valence-band top is the perfect cell's highest level, moved by r²SCAN's step from its k-point to the true top. The gap of 4.20 eV is HSE06's by our DFT code on r²SCAN's structure, plus the 0.24 eV by which relaxing widened it at the cell's k-point.", "With r²SCAN, VASP also relaxed the states that are stable or nearly so in a larger supercell, of 130 atoms whose images lie 12.7 Å apart, and corrected them likewise. That changed their energies by 0.00 eV at +1 and +0.15 eV at 0. HSE06 wasn't run in that cell, and its energies at those charges are given the same changes. A still larger cell might move a level by up to as much again, either way.", "As the Fermi level rises through the gap, the defect's charge goes from +1 to 0. (+1/0) lies 3.65 eV above the valence-band top and 0.55 eV below the conduction-band bottom. No negative state was found to be stable in the gap (but no starting structure put a second electron into the first one's distortion).", "Counting from the valence-band top, the study from r²SCAN's energies, in HSE06's gap of 3.96 eV on r²SCAN's structure, has (+1/0) at 3.78 eV. That study's energy at a charge of 0 isn't plain r²SCAN's, whose self-interaction tends to spread a carrier. The trapped electron's energy is taken from its orbital, as calculated in the same structure without that carrier. Not all of that study's levels are settled.", "At a charge of +1, it has 9 O at 2.23 to 2.95 Å, where Ba had 12 O at 2.76 to 2.94 Å, and lies 0.4 Å off the site. At a charge of 0, with one unpaired electron and 76% of the atoms' spin on one Ti, it has 8 O at 2.27 to 2.87 Å, where Ba had 12 O at 2.76 to 2.94 Å, and lies 0.6 Å off the site.", "The defect's own relaxation in HSE06 gained 0.02 eV at +1 and 0.16 eV at 0.", "At a charge of 0 the defect can capture a hole from the valence-band top, which frees 3.65 eV. The atoms then move, by 6.2 amu^½ Å in mass-weighted distance, and give 0.94 eV to phonons, so the emission peaks at 2.71 eV. Of that relaxation, 0.25 eV is the correction for the cell's size, mostly for the ions' polarisation beyond it. The motion and its forces are only those within the cell. By the forces that set off that motion, the phonons' mean energy is 77 meV, and so the Huang–Rhys factor is 12. That makes the band 0.64 eV wide at half its height in the cold, and 0.67 eV at 300 K. The two states' parabolas cross 1.9 eV up, which is the classical barrier to capture without light. Any error in HSE06's gap passes into these energies. Stiff modes rule the phonons' mean energy, and far softer ones the atoms' motion, so that Huang–Rhys factor can't be trusted. This isn't the light of a transition within Dy's own d or f shells, which wasn't calculated. In our one test, HSE06 put the emission of C in GaN 0.6 eV too low.", "Places off the site weren't searched at a charge of +1, and so small an ion may lie lower at one. Only the nearest neighbours are listed, so longer bonds may be left out."]}, "run_times": {"this_property": ["Our DFT code, r²SCAN single point, 2 runs (5 atoms): 6 s (128 k-points) and 8 s (9×9×9 k-mesh) on 4 vCPUs (AMD EPYC).", "Our DFT code, HSE06 single point with band energies (5 atoms, 128 k-points, bands at 2 k-points): 14 s on 16 vCPUs (AMD EPYC).", "Our DFT code, r²SCAN single point with band energies (5 atoms, 250 k-points, bands at 4 k-points): 6 s on 4 vCPUs (AMD EPYC).", "Our DFT code, r²SCAN DFPT Γ-point phonons, permittivity and Born charges with their ground state (5 atoms, 128 k-points, 128-point k-mesh for the density and further k-points of its own for the field's response): 19 s on 4 vCPUs (AMD EPYC).", "pydefect, finite-size charge corrections, 24 runs: 1 to 4 s each on 4 vCPUs, summing to 59 s.", "Its runs, timed or not, include those on the perfect crystal, and the semilocal search for the defect's structures."]}}